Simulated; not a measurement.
{"formula": "Rb2LiFeH6", "space_group": "P-3m1", "property": "a calculation that gave no result", "of": {"calculation": "magnetocrystalline anisotropy", "settings": {"functional": "r2SCAN", "self-consistent": false}}, "method": {"name": "magnetocrystalline anisotropy, for the crystal as relaxed in r²SCAN", "program": "dft"}, "notes": ["The remaining notes are on the crystal's structure and ground state.", "r²SCAN can choose the wrong magnetic order, or give one to a crystal that really has none."], "caution": "The crystal's structure or ground state is in some doubt; see the notes after the results.", "structure": {"cell": {"a": 5.867, "c": 4.804}, "sites": [["Rb", "2d", "1/3", "2/3", 0.2561], ["Li", "1a", 0, 0, 0], ["Fe", "1b", 0, 0, 0.5], ["H", "6i", 0.1273, 0.8727, 0.7004]], "relaxed_in": "r²SCAN", "starting_structure": "a calculated one, made by putting other elements into a structure from the Materials Project or the Crystallography Open Database and relaxing it with the learned potential PET-OMat"}, "ground_state": {"method": "r²SCAN", "program": "dft", "energy_above_hull_meV_per_atom": 0, "magnetic_order": "antiferromagnetic"}, "notes_on_the_results": {"notes": ["The anisotropy is not settled, since second variation couldn't be solved, and self-consistent runs alone aren't made for an order of so low a symmetry. The finest k-mesh has 36 points, with a smearing of 0.05 eV.", "The remaining notes are on the crystal's structure and ground state.", "In its magnetic order, a distortion strains the crystal by up to 0.3% and shifts atoms by up to 0.03 Å, which is averaged out in the structure that is given.", "Without a U, the gap in r²SCAN of a compound with moments on an open d shell can be several times too narrow."]}, "run_times": {"this_calculation": ["r²SCAN single point with force-theorem magnetic anisotropy, stopped by an error (20 atoms, 36 k-points, spin-polarised): 24 s on 16 vCPUs (Intel Xeon).", "r²SCAN single point (20 atoms, 36 k-points, spin-polarised): 68 s on 4 vCPUs (Intel Xeon).", "pymatgen, Ewald sums of magnetic dipoles: 1 s on 4 vCPUs (AMD EPYC).", "Together these used 11 vCPU-minutes."]}}